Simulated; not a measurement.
{"formula": "C18H24O2", "space_group": "P-1", "property": "orbital make-up of the electronic states", "method": {"name": "r²SCAN+rVV10, with Löwdin's projections of the states", "program": "our DFT code", "known_error": "In our tests on 61 crystals, our DFT code and VASP agreed within 0.05 eV on a centre and 1 point on a share nine times in ten, but another choice of orbitals often changes a share by 10 to 60% of itself, and typically moves a centre by 0.1 eV, or by 0.3 for an early metal's d and 0.7 for a metal's p."}, "notes": ["Our DFT code projects the states on free atoms' orbitals, made orthogonal by Löwdin's method, and our own script averages over energy, so counts and shares are approximate.", "A shell's centre is the mean energy of the middle 80% of its filled states, over all its element's atoms, and its marks are the means around their 10% and 90% points. Its count includes its share of the bonds, so a formally empty shell has one too.", "Energies are from the valence-band top, and states are counted down to −12 eV. A shell may have gaps between its marks, so its centre is a mean and needn't be a level. Weight in a distant band can pull a mark far out, and the centre too.", "The shares of the highest filled and the lowest empty state are means over any states that are degenerate with them. Those within 0.3 eV can differ, since a flatter band nearby can outweigh that state.", "The rest of the states lies in shells that aren't named, such as most elements' outer s, or in no orbital, as between the atoms.", "The remaining notes are on the crystal's structure and ground state.", "In a crystal of molecules, the gap in r²SCAN+rVV10 was typically 35 to 45% narrower than by G₀W₀ in our tests."], "caution": "Some of these results are doubtful; see the notes after them.", "structure": {"cell": {"a": 6.794, "b": 7.845, "c": 8.055, "alpha": 70.3, "beta": 66.03, "gamma": 66.89}, "sites": [["C", "2i", 0.0447, 0.2967, 0.2579], ["C", "2i", 0.0544, 0.9897, 0.5634], ["C", "2i", 0.0573, 0.8345, 0.7168], ["C", "2i", 0.1531, 0.2805, 0.3811], ["C", "2i", 0.1591, 0.1291, 0.5312], ["C", "2i", 0.3294, 0.7254, 0.0756], ["C", "2i", 0.3616, 0.2396, 0.6324], ["C", "2i", 0.4384, 0.6689, 0.2259], ["C", "2i", 0.4549, 0.1853, 0.79], ["H", "2i", 0.0436, 0.4159, 0.1399], ["H", "2i", 0.1391, 0.8219, 0.8126], ["H", "2i", 0.194, 0.8593, 0.0857], ["H", "2i", 0.2317, 0.3865, 0.3566], ["H", "2i", 0.234, 0.3789, 0.6312], ["H", "2i", 0.2574, 0.6179, 0.0869], ["H", "2i", 0.3115, 0.6519, 0.3634], ["H", "2i", 0.3194, 0.1731, 0.9226], ["H", "2i", 0.4523, 0.7441, 0.9368], ["H", "2i", 0.4194, 0.9545, 0.2115], ["H", "2i", 0.4328, 0.4697, 0.7812], ["H", "2i", 0.4958, 0.2455, 0.498], ["O", "2i", 0.26, 0.1002, 0.6562]], "relaxed_in": "r²SCAN+rVV10", "starting_structure": "a measured one from the Crystallography Open Database"}, "values": {"filled_shells": {"C 2p": {"electrons_per_atom": 2.9, "centre_eV": -5.24, "lower_mark_eV": -9.3, "upper_mark_eV": -2.2}, "H 1s": {"electrons_per_atom": 0.7, "centre_eV": -5.59, "lower_mark_eV": -10.3, "upper_mark_eV": -2.9}, "O 2p": {"electrons_per_atom": 4.3, "centre_eV": -5.11, "lower_mark_eV": -9.4, "upper_mark_eV": -1.6}}, "shares_within_0.3_eV_of_the_valence_band_top_percent": {"C 2p": 79, "O 2p": 17, "H 1s": 2, "the rest": 1}, "shares_within_0.3_eV_of_the_conduction_band_bottom_percent": {"C 2p": 86, "O 2p": 6, "H 1s": 2, "the rest": 5}, "shares_of_the_highest_filled_state_percent": {"C 2p": 78, "O 2p": 19, "H 1s": 2, "the rest": 1}, "shares_of_the_lowest_empty_state_percent": {"C 2p": 88, "O 2p": 4, "H 1s": 3, "the rest": 5}}, "ground_state": {"method": "r²SCAN+rVV10", "program": "our DFT code", "energy_above_hull_meV_per_atom": 119, "magnetic_order": "none"}, "notes_on_the_results": {"notes": ["What a shell has below the lowest energy that is counted, as in the 2s bands of N, O and F, is left out, so its count can be short. That limit may run through a band here, so the marks and centres of H 1s may depend on it.", "The remaining notes are on the crystal's structure and ground state.", "Its volume ends 7% smaller than in the measured structure from which it began. The calculation leaves out thermal and zero-point expansion."]}, "run_times": {"this_property": ["Our DFT code, r²SCAN+rVV10 single point with density of states (44 atoms, 80 k-points, 640-point k-mesh for the density of states): 72 s on 16 vCPUs (AMD EPYC)."]}}